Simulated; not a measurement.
{"formula": "Ba3LaRu2O9", "space_group": "P6_3/mmc", "property": "Bader charges", "method": {"name": "r²SCAN, with Bader's analysis of the density", "program": "our DFT code", "known_error": "In our tests on over 100 crystals, our DFT code's and VASP's mean charges of an element differed by 0.01 e in the median, and by about 0.3 e at most, in perchlorates, where our DFT code's match a calculation with all the electrons."}, "notes": ["A Bader charge is not an oxidation state: in a salt it's usually smaller, and in an alloy it also counts how the atoms share the space.", "Our own script averages the atoms' charges, and gives any maximum of the density on a bond between two like atoms of a non-metal or metalloid to those atoms.", "The remaining notes are on the crystal's structure and ground state.", "r²SCAN can choose the wrong magnetic order, or give one to a crystal that really has none."], "caution": "The crystal's structure or ground state is in some doubt; see the notes after the results.", "structure": {"cell": {"a": 5.959, "c": 15.134}, "sites": [["Ba", "2b", 0, 0, 0.25], ["Ba", "4f", "1/3", "2/3", 0.1121], ["La", "2a", 0, 0, 0], ["Ru", "4f", "1/3", "2/3", 0.6654], ["O", "6h", 0.5102, 0.0204, 0.25], ["O", "12k", 0.1777, 0.3554, 0.5965]], "relaxed_in": "r²SCAN", "starting_structure": "a calculated one from the Materials Project"}, "values": {"mean_charges_e": {"Ba": 1.61, "La": 2.09, "Ru": 1.94, "O": -1.2}, "mean_basin_volumes_Å3": {"Ba": 23.8, "La": 17.6, "Ru": 9.9, "O": 13.8}}, "ground_state": {"method": "r²SCAN", "program": "our DFT code", "energy_above_hull_meV_per_atom": 0, "magnetic_order": "antiferromagnetic"}, "notes_on_the_results": {"notes": ["The remaining notes are on the crystal's structure and ground state.", "Without a U, the gap in r²SCAN of a compound with moments on an open d shell can be several times too narrow.", "The ground state leaves out spin–orbit coupling, which is strong on Ru, and can change or remove the moments, and with them the order and any gap."]}, "run_times": {"this_property": ["Our DFT code, r²SCAN single point with Bader charges (60 atoms, 72 k-points, spin-polarised): 2.1 min on 16 vCPUs (AMD EPYC)."]}}